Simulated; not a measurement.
{"formula": "TlAuH2F8", "space_group": "P-1", "property": "spin–orbit splittings at the band edges", "method": {"name": "r²SCAN with spin–orbit coupling", "program": "dft", "known_error": "In our tests on 11 semiconductors with no atom heavier than tellurium, r²SCAN's split-off energies were typically 5% under the measured ones (in Carrier and Wei, arXiv:cond-mat/0403409), while its gaps are usually too narrow, and its spin splittings have had only one test against measurement (Sakano et al., arXiv:1205.3005)."}, "notes": ["The bands, and so the gap, were made self-consistent with spin–orbit coupling, with no atom moved.", "The crystal has an inversion, which with time reversal keeps every level twofold, so no band's spins are split.", "Coordinates of k are in the reciprocal axes of the conventional cell."], "caution": "The crystal's structure or ground state is in some doubt; see the notes after the results.", "structure": {"cell": {"a": 3.843, "b": 4.59, "c": 8.053, "alpha": 98.02, "beta": 93, "gamma": 106.01}, "sites": [["Tl", "1a", 0, 0, 0], ["Au", "1b", 0, 0, 0.5], ["H", "2i", 0.5142, 0.4829, 0.7516], ["F", "2i", 0.168, 0.2066, 0.7356], ["F", "2i", 0.2549, 0.3604, 0.2395], ["F", "2i", 0.296, 0.7341, 0.5346], ["F", "2i", 0.3296, 0.7226, 0.0046]], "relaxed_in": "r²SCAN+rVV10", "starting_structure": "a calculated one from the Alexandria database"}, "values": {"r²SCAN_gap_without_the_coupling_eV": 0.69, "r²SCAN_gap_with_the_coupling_eV": 0.62, "valence_top_at": "near k = (0, 0.5, −0.04)", "conduction_bottom_at": "Γ", "valence_spin_splitting_meV": 0, "valence_spin_splitting_coefficient_α_eV_Å": 0, "conduction_spin_splitting_meV": 0, "conduction_spin_splitting_coefficient_α_eV_Å": 0}, "ground_state": {"method": "r²SCAN+rVV10", "program": "dft", "energy_above_hull_meV_per_atom": 56, "magnetic_order": "none"}, "notes_on_the_results": {"notes": ["Without the coupling, neither edge is a threefold level that lies clear of the other bands, so no split-off energy is given.", "The remaining notes are on the crystal's structure and ground state.", "In our tests on compounds of Rh, Ir, Pd, Pt or Au with oxygen or a halogen, so narrow a gap in r²SCAN+rVV10 was typically 45 to 65% narrower than HSE06's, which may itself be too wide."]}, "run_times": {"this_property": ["r²SCAN single point (12 atoms, 80 k-points): 14 s on 4 vCPUs (Intel Xeon).", "r²SCAN single point (12 atoms, 280 k-points): 13 s on 16 vCPUs (Intel Xeon).", "r²SCAN single point with band energies, 2 runs (12 atoms, 168 k-points): 14 s (bands at 37 k-points) and 18 s (bands at 455 k-points) on 16 vCPUs (Intel Xeon).", "r²SCAN+SOC single point with band energies (12 atoms, 120 k-points, with a search for the band edges over many further k-points): 20 s on 16 vCPUs (Intel Xeon).", "Together these used 18 vCPU-minutes."]}}